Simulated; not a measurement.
{"subject": "Segregation of S in place of Al to the coincidence interface of Al3Sc(111) with N-terminated TiN(111)", "series": ["Guests in place of Al at the coincidence interface of Al3Sc(111) with N-terminated TiN(111), in which the guest changes", "S in place of Al at the interfaces of Al3Sc (L12), in which the other material or the faces that meet changes"], "method": "Plane-wave PAW r²SCAN, at a cutoff of 510 eV, with no spin–orbit coupling, zero-point energy or entropy. The periodic cell has 156 sites and one guest for every 0.87 nm² of the interface, 10.0 Å from its images. Its size is fixed, and its second interface, whose atoms are held, is 13.0 Å away across the Al3Sc. The learned potential PET-MAD proposed forms at the interface from 24 starts. r²SCAN relaxed 2 of those forms, mostly the likeliest to be lowest. The perfect crystal, in a cell of 108 sites, was searched likewise. Throughout, the perfect crystal included, the guest replaces one Al atom. It may prefer another sort of site, which isn't compared here. A guest beside a vacancy wasn't tried, and a large one may lie lower there. Nor was it tried on the sites of the TiN or inside that, where it may lie lower. Relaxations ran to 0.015 eV/Å, looser than the program's default, on 4 k-points with a Gaussian smearing of 0.25 eV. Each energy is a single point on 27 k-points, at a smearing of 0.15 eV, with a search for lower electronic states, extrapolated to no smearing. In those the program solves a few k-points and interpolates to the rest, which isn't its default, and the search's trials take a coarser mesh. The other cells' meshes are about as dense. The other methods are such single points on r²SCAN's lowest structures, scaled to their own volume of Al3Sc: PBEsol (480 eV, lengths × 0.9961) and RPBE (480 eV, lengths × 1.0128). Neighbours are an element's atoms up to 1.25 times as far as its nearest. A Bader charge is left out where the program warned that the basins are ill-defined. A segregation energy is a form's energy less that of the guest's lowest form in the perfect crystal, so a negative one means that the interface binds it. Whether the guest would dissolve or precipitate isn't tested.", "known_errors": "In our tests on 6 cases at interfaces, twice the area moved the lowest segregation energy by 0.04 eV on average (8% of the mean size, and at most 0.11 eV), and the change in the work of separation by 0.07 eV on average (8% of the mean size, and at most 0.18 eV). Harder searches on other potentials found a form over 0.05 eV lower, in the bulk or at the interface, in none of 20 random cases, and on the faces in 4 of 20. None of those tests had a compound wire or SiO2. ", "lab_check": "Too few measurements could be compared to pass or fail our segregation energies at interfaces. Against the only one, a loosely measured enthalpy at Al's interface with Al₂O₃, r²SCAN bound the guest too weakly, by 57% of the measured size.", "clean_interface": {"method": "r²SCAN", "surface_cells_of_wire_and_partner": [1, 4], "angle_between_their_shortest_lattice_vectors_deg": 0.0, "wire_strain_percent": 0, "partner_principal_strains_percent": [-3.4, -3.4], "wire_thickness_A": 13.0, "partner_thickness_A": 8.8, "wire_atoms_in_a_full_layer": 12, "wire_atoms_added_at_the_interface": 0, "wires_outer_layers": [{"atoms": 12, "spacing_from_the_partners_first_layer_A": 1.15}], "pairs_across_the_interface": {"Al-N": {"shortest_A": 1.98, "within_2.3_A": {"pairs_per_nm2": 31.1, "mean_A": 1.98}}, "Al-Ti": {"shortest_A": 2.95, "within_3.37_A": {"pairs_per_nm2": 31.1, "mean_A": 2.96}}, "Sc-N": {"shortest_A": 2.16, "within_2.89_A": {"pairs_per_nm2": 10.4, "mean_A": 2.16}}, "Sc-Ti": {"shortest_A": 3.1, "within_3.96_A": {"pairs_per_nm2": 10.4, "mean_A": 3.1}}}, "work_of_separation_J_m2": 4.72, "work_of_parting_one_layer_within_the_wire_J_m2": 2.67, "found_by": "learned potentials' searches over translations and the number of the wire's formula units, with the lowest forms relaxed in r²SCAN. The orientation and termination were chosen, and the interface was kept sharp."}, "in_the_perfect_crystal": [{"form": "in place of Al", "r²SCAN": {"site_without_the_guest": {"neighbours": "4 Sc at a mean 2.89 Å and 8 Al at a mean 2.89 Å", "Voronoi_volume_A3": 17.1}, "guest_off_that_site_A": 0.51, "guest_to_neighbours_A": {"Al": [2.64, 2.64, 2.65, 2.65], "Sc": [2.81, 2.82, 2.82, 2.84]}, "guest_Voronoi_volume_A3": 17.0, "largest_move_of_the_host_A": 0.12, "guest_Bader_charge_e": -1.68}}], "at_the_interface": [{"form": "in place of Al, 1.5 Å from the plane (the tightest site)", "such_places_per_nm2": 10.37, "r²SCAN": {"site_without_the_guest": {"neighbours": "3 N at a mean 1.98 Å", "Voronoi_volume_A3": 12.6}, "guest_off_that_site_A": 0.99, "guest_to_neighbours_A": {"Al": [2.37, 2.37], "Sc": [2.45, 2.84, 2.85], "N": [2.77, 2.86, 2.87]}, "guest_Voronoi_volume_A3": 15.0, "largest_move_of_the_host_A": 0.25, "guest_Bader_charge_e": -1.66, "segregation_energy_eV": -0.52}}, {"form": "in place of Al, 2.4 Å from the plane (the roomiest site)", "such_places_per_nm2": 10.37, "r²SCAN": {"site_without_the_guest": {"neighbours": "4 Sc at a mean 2.87 Å, 8 Al at a mean 2.92 Å and 3 N at a mean 3.93 Å", "Voronoi_volume_A3": 17.3}, "guest_off_that_site_A": 0.61, "guest_to_neighbours_A": {"Al": [2.53, 2.53, 2.79, 2.79], "Sc": [2.55, 2.85, 2.86, 3.11], "N": [3.23, 3.5, 3.51]}, "guest_Voronoi_volume_A3": 17.2, "largest_move_of_the_host_A": 0.14, "segregation_energy_eV": -0.51}}], "lowest_form": {"segregation_energy_eV": {"r²SCAN": -0.52, "PBEsol": -0.17, "RPBE": -0.42}, "agreement": "The methods agree on the sign. In r²SCAN, PBEsol and RPBE the interface binds the guest. They span 0.35 eV, or 67% of the largest."}, "cohesion": {"method": "The cell is parted between its two materials by 13 Å of vacuum, with a dipole correction, and relaxed. The change in the work of separation is the guest's energy on the faces less that in its lowest form at the interface (Rice and Wang's measure), so a positive one strengthens it and a negative one embrittles it. This is ideal brittle parting, with no plasticity, and it matters only as far as the guest gathers there. r²SCAN relaxed 10 forms on the faces, all but one from the potential. The two materials stay joined at the cell's second interface.", "lab_check": "This sort missed its lab check, of the sign of a guest's effect on adhesion. With the guest in the lowest form that counted on either face, r²SCAN (in some cases r²SCAN+rVV10) had the right sign in 12 of 13 cases where it lowers a measured adhesion, and in 6 of 11 where it raises one (3 of 11 before we found values on oxides' faces unsound, and stopped counting them). With the guest kept on the wire's face those were 9 of 13 and 9 of 11. Most of the measurements are loose, and a bare face can be far more reactive than a real one.", "doubts": ["Some of these results are doubtful; see the notes after them."], "with_the_guest_on_the_face_of_the_wire": {"form": "1.6 Å beyond the outermost plane of the face of Al3Sc, with one Al site left empty 3.5 Å away", "r²SCAN": {"site_without_the_guest": {"neighbours": "6 Al at a mean 2.91 Å and 3 Sc at a mean 2.95 Å"}, "guest_off_that_site_A": 3.54, "guest_to_neighbours_A": {"Al": [2.31, 2.38], "Sc": [2.44]}, "largest_move_of_the_host_A": 0.21, "guest_Bader_charge_e": -1.53, "change_in_work_function_eV": 0.02, "segregation_energy_eV": -2.16}, "change_in_work_of_separation_eV_per_guest": {"r²SCAN": -1.64, "PBEsol": -1.49, "RPBE": -1.53}}, "with_the_guest_on_the_face_of_the_other_material": {"form": "0.8 Å beyond the outermost plane of the face of TiN, with one Al site left empty on the other face", "r²SCAN": {"site_without_the_guest": {"neighbours": "6 Al at a mean 2.91 Å and 3 Sc at a mean 2.95 Å"}, "guest_to_neighbours_A": {"N": [1.65, 1.65, 1.65]}, "largest_move_of_the_host_A": 0.31, "guest_Bader_charge_e": 2.01, "change_in_work_function_eV": -1.46}}, "notes_on_the_results": {"doubts": ["The clean Al3Sc parts more easily within itself, so this isn't where the joint would break, and its own atoms may also gain by staying on the other face."]}}, "structure": {"about": "The lowest form at the interface, relaxed in r²SCAN, in Å, from the guest outwards. The interface is normal to z.", "cell": [[8.669, 5.005, 0.0], [-8.669, 5.005, 0.0], [2.89, -1.668, 21.847]], "atoms": "S 0.00 0.00 0.00; Al -1.38 -0.92 -1.69; Al 0.11 1.66 -1.69; Sc 1.63 -0.94 -1.57; N -1.48 0.86 2.18; Sc -1.28 -2.40 0.81; Sc 1.45 2.32 0.81; N 0.14 -1.79 2.23; N 1.62 0.78 2.23; Al -2.84 0.01 1.04; Al -1.43 2.46 1.04; Al 1.50 -2.54 1.06; Al 2.96 -0.02 1.06; Al -2.74 1.59 -1.46; Al 0.12 -3.41 -1.48; Al 3.01 1.61 -1.48; Ti 0.08 1.58 3.37; Ti -1.33 -0.86 3.38; Ti 1.49 -0.86 3.41; N -2.82 -1.66 2.10; N 0.03 3.28 2.11; N 2.92 -1.68 2.10; Sc -1.38 0.80 -3.93; Al 0.10 -1.71 -3.90; Al 1.54 0.77 -3.90; Sc -4.23 -0.89 -1.48; Sc -1.34 4.11 -1.48; Al -2.78 -3.39 -1.46; Al 1.54 4.11 -1.45; N 0.07 -0.04 4.66; Ti -2.85 1.65 3.46; Al 4.47 -0.89 -1.51; N -4.29 0.77 2.13; Ti 0.07 -3.41 3.45; Ti 2.99 1.65 3.45; N -1.35 -4.23 2.10; N 1.53 -4.25 1.98; N 4.45 0.82 1.98; Al -4.23 -2.47 0.99; Sc 4.39 -2.53 0.78; Al -2.84 -1.71 -3.92; Al 0.06 3.32 -3.92; Al 2.99 -1.72 -3.91; N -2.80 -0.04 4.66; N -1.37 2.45 4.66; N -1.36 -2.54 4.64; N 1.52 2.45 4.64; N 1.52 -2.55 4.66; N 2.97 -0.04 4.66; Ti -4.24 -0.87 3.45; Ti -2.78 -3.36 3.42; Ti 1.52 4.10 3.42; Ti 2.97 -3.37 3.43; Ti 4.41 -0.88 3.43; Al -5.67 -0.11 0.99; Al -4.25 0.78 -3.87; Al -2.79 3.29 -3.87; Al -1.35 -4.21 -3.86; Al 2.97 3.28 -3.86; Sc 4.43 0.78 -3.84; Al 5.94 -0.03 0.99; Al -5.66 1.58 -1.51; Ti -1.37 0.79 5.89; Ti 0.08 -1.71 5.90; Ti 1.53 0.79 5.90; Al 0.10 -0.06 -6.24; N -5.68 -1.72 2.10; N 5.86 -1.67 2.13; Ti -2.81 -1.71 5.90; Ti 0.08 3.30 5.90; N -4.24 -2.54 4.66; Ti 2.97 -1.71 5.90; Al -1.36 2.46 -6.25; Al -2.81 -0.05 -6.25; Sc -1.36 -2.55 -6.24; Sc 1.53 2.45 -6.25; N 4.39 -2.53 4.66; Al 1.54 -2.56 -6.24; Al 2.99 -0.05 -6.24; N -1.36 -0.87 7.14; N 0.07 1.62 7.14; Ti -4.27 0.80 5.91; N -5.71 -0.04 4.65; N 1.52 -0.88 7.16; Ti 1.52 -4.23 5.91; Ti 4.43 0.80 5.91; N 5.85 -0.04 4.65; N -2.80 1.62 7.14; N 0.09 -3.39 7.14; N 2.98 1.62 7.14; Sc -4.24 2.45 -6.25; Al 4.42 2.45 -6.22; Ti 7.30 -0.89 3.45; Sc -7.13 0.79 -3.84; N -4.25 -0.88 7.16; Ti -5.69 -1.71 5.90; Ti 0.09 -0.05 8.38; N -2.81 -3.38 7.15; Al -5.69 -0.06 -6.22; N 2.96 -3.38 7.15; N 4.41 -0.87 7.15; Ti 5.85 -1.71 5.91; Al 5.88 -0.05 -6.21; Al 0.10 1.63 -8.59; Al -1.36 -0.90 -8.59; Al 8.70 -0.09 0.99; Sc 1.53 -0.88 -8.61; Ti -1.36 -2.55 8.34; Ti 1.53 2.46 8.34; Ti -2.82 -0.05 8.38; Ti -1.36 2.47 8.38; Ti 1.53 -2.54 8.38; Ti 2.96 -0.05 8.38; Al -2.82 1.63 -8.59; Al 0.07 -3.38 -8.59; Al 2.96 1.63 -8.59; Ti 7.31 0.78 5.90; Sc -1.36 4.13 -8.60; Sc -4.25 -0.88 -8.60; Al -2.80 -3.38 -8.59; Al 1.53 4.11 -8.59; Al 4.42 -0.89 -8.59; Ti -4.25 -2.54 8.38; Ti 4.42 -2.55 8.34; N 0.05 -1.73 9.67; N 1.53 0.82 9.67; N 8.76 -0.06 4.66; N -1.36 0.79 9.82; Ti -5.69 -0.05 8.38; N -7.14 -0.88 7.15; N -2.78 -1.73 9.67; N 0.11 3.27 9.67; Ti 5.87 -0.05 8.38; N 7.31 -0.88 7.16; N 3.00 -1.73 9.67; Al -5.69 1.63 -8.58; N -4.25 0.82 9.67; Al -8.58 -0.04 -6.23; N -1.36 -4.18 9.67; N 2.94 3.27 9.67; N 1.53 -4.22 9.82; N 4.42 0.79 9.82; Al -1.36 -0.93 10.81; Al 0.13 1.65 10.81; Sc -1.36 0.79 -10.85; Al -2.85 1.65 10.81; Al 0.04 -3.36 10.81; Al 2.93 1.65 10.81; N 5.83 -1.73 9.67; Al -2.76 -3.36 10.81; Al 1.53 4.07 10.81; Al 3.02 -3.36 10.81; Al 4.42 -0.93 10.81; Sc 4.42 0.79 -10.85; Ti 8.74 -0.05 8.38; Sc -7.14 0.79 -10.85"}, "run_times": ["relaxations with the learned potential PET-MAD, which propose the guest's sites, 3 runs (108 to 156 atoms): 130 to 485 s each on 16 vCPUs (AMD EPYC).", "r²SCAN relaxation, 22 runs (108 to 156 atoms): 79 to 1,489 s each on 8 vCPUs (AMD EPYC, AMD EPYC 9755, Intel Xeon).", "r²SCAN single point, with a search for lower electronic states, in the DFT code, 2 runs (108 atoms): 355 to 418 s each on 8 vCPUs (AMD EPYC).", "PBEsol stresses of the perfect crystal, for its lattice, in the DFT code (4 atoms): 5 s on 16 vCPUs (AMD EPYC).", "PBEsol single point, with a search for lower electronic states, in the DFT code, 2 runs (108 atoms): 137 to 154 s each on 8 vCPUs (AMD EPYC).", "RPBE stresses of the perfect crystal, for its lattice, in the DFT code (4 atoms): 5 s on 16 vCPUs (AMD EPYC).", "RPBE single point, with a search for lower electronic states, in the DFT code, 2 runs (108 atoms): 140 to 166 s each on 8 vCPUs (AMD EPYC).", "r²SCAN single point, with a search for lower electronic states, in the DFT code, 5 runs (156 atoms): 513 to 1,067 s each on 16 vCPUs (AMD EPYC, Intel Xeon).", "PBEsol single point, with a search for lower electronic states, in the DFT code (156 atoms): 278 s on 16 vCPUs (Intel Xeon).", "PBEsol single point, with a search for lower electronic states, in the DFT code, 2 runs (156 atoms): 19 to 27 s each on one H200.", "RPBE single point, with a search for lower electronic states, in the DFT code (156 atoms): 246 s on 16 vCPUs (Intel Xeon).", "RPBE single point, with a search for lower electronic states, in the DFT code, 2 runs (156 atoms): 25 to 43 s each on one H200.", "r²SCAN single point, with a search for lower electronic states, in the DFT code, 2 runs (156 atoms): 49 to 63 s each on one H100.", "PBEsol single point, with a search for lower electronic states, in the DFT code, 3 runs (156 atoms): 27 to 35 s each on one H100.", "RPBE single point, with a search for lower electronic states, in the DFT code, 3 runs (156 atoms): 26 to 37 s each on one H100."]}